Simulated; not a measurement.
{"formula": "Li5Cr2V5O12", "space_group": "P1", "property": "relaxed structure and formation energy", "method": {"name": "r²SCAN+U (U = 1 eV on Cr and 1 eV on V)", "program": "dft", "known_error": "On oxides and halides with a U in our tests, it missed measured formation enthalpies by 0.03 eV per atom and volumes by 1% on average. Its competing phases and elements may have used any of our builds. Put on one zero, their energies agreed within 0.13 meV per atom in nine of ten, but about one magnetic run in fifty ended in another state."}, "notes": ["A learned potential took the relaxation's first steps, and DFT finished it. No distortion of lower symmetry was looked for, except any that an order of spins or orbitals brings, so the crystal may be unstable against one.", "The hull is built from a list of measured and predicted phases of these elements, in the same method. Most of those were relaxed by a learned potential and then loosely by DFT, which in a few left the potential's cell as it was.", "The energies of the metals with a U, and of O₂, F₂ and Cl₂, each have a shift that is fitted to measured formation enthalpies.", "A label such as Li1 counts that element's sites, in the structure's order.", "The formation energy is relative to bcc Li, Cr's fitted energy, V's fitted energy and O₂'s fitted energy.", "Its gap is called direct or indirect in the zone of the magnetic cell, which is twice as large as the crystal's primitive cell and folds its bands.", "In our tests on oxides, the gap in r²SCAN with a U missed measured ones by 0.5 eV on average, and was about as often too wide as too narrow.", "r²SCAN+U can choose the wrong magnetic order, or give one to a crystal that really has none.", "With a U, an order of the d orbitals can distort a crystal far more than it really does."], "caution": "Some of these results are doubtful; see the notes after them.", "structure": {"cell": {"a": 5.056, "b": 5.103, "c": 9.726, "alpha": 85.24, "beta": 78.37, "gamma": 60.49}, "sites": [["Li", "1a", 0, 0, 0], ["Li", "1a", 0.0888, 0.315, 0.7607], ["Li", "1a", 0.2364, 0.008, 0.2402], ["Li", "1a", 0.575, 0.345, 0.2402], ["Li", "1a", 0.7704, 0.9772, 0.7605], ["Cr", "1a", 0.1605, 0.6724, 0.4967], ["Cr", "1a", 0.6615, 0.6673, 0.9997], ["V", "1a", 0.3398, 0.3246, 0.9998], ["V", "1a", 0.4186, 0.6612, 0.7512], ["V", "1a", 0.4932, 0.0077, 0.4959], ["V", "1a", 0.8257, 0.3377, 0.504], ["V", "1a", 0.9034, 0.6847, 0.2487], ["O", "1a", 0.0535, 0.6429, 0.8815], ["O", "1a", 0.1228, 0.9866, 0.6215], ["O", "1a", 0.1939, 0.3563, 0.3773], ["O", "1a", 0.2898, 0.6639, 0.122], ["O", "1a", 0.3936, 0.9745, 0.8778], ["O", "1a", 0.4285, 0.36, 0.6178], ["O", "1a", 0.5362, 0.6658, 0.378], ["O", "1a", 0.6118, 0.9976, 0.1177], ["O", "1a", 0.6973, 0.343, 0.8797], ["O", "1a", 0.7889, 0.6758, 0.6179], ["O", "1a", 0.8883, 0.9955, 0.3774], ["O", "1a", 0.9497, 0.3642, 0.1212]], "relaxed_in": "r²SCAN+U (U = 1 eV on Cr and 1 eV on V)", "before_relaxation": {"source": "a calculated one from the Materials Project", "space_group": "C2", "cell": {"a": 5.197, "b": 9.068, "c": 9.985, "beta": 101.56}, "sites": [["Li", "2a", 0, 0, 0], ["Li", "4c", 0.2424, 0.0047, 0.7642], ["Li", "4c", 0.2463, 0.8348, 0.2371], ["Cr", "2a", 0, 0.6671, 0], ["Cr", "2b", 0, 0.1669, 0.5], ["V", "2a", 0, 0.3373, 0], ["V", "2b", 0, 0.4991, 0.5], ["V", "2b", 0, 0.8354, 0.5], ["V", "4c", 0.2493, 0.1619, 0.2449], ["O", "4c", 0.1106, 0.5062, 0.8817], ["O", "4c", 0.1177, 0.0058, 0.3849], ["O", "4c", 0.1252, 0.6695, 0.3881], ["O", "4c", 0.1274, 0.3264, 0.3865], ["O", "4c", 0.1283, 0.1781, 0.8809], ["O", "4c", 0.13, 0.823, 0.8797]]}}, "values": {"formation_energy_eV_per_atom": -2.393, "energy_above_hull_meV_per_atom": 15, "band_gap_eV": 0.85, "gap_is_direct": false, "least_direct_gap_eV": 0.87, "density_g_per_cm3": 4.55, "volume_Å3_per_atom": 8.91, "magnetic_order": "antiferromagnetic", "kind_of_order_is_decided_in_this_method": true, "net_moment_μB_per_formula_unit": 0.0, "dimensions_of_bonding": 3, "is_polar": true, "nearest_neighbours_Å": {"V–O": 1.98, "Cr–O": 1.99, "Li–O": 2.01}, "neighbours": {"Li1, Li2, Li3 and Li4": "6 O at 2.01 to 2.30 Å [LiO₆ octahedron, uneven bonds, angles 80 to 96°]", "Li5": "6 O (5 at 2.02 to 2.11 and 1 at 2.43 Å) [LiO₆ octahedron, uneven bonds, angles 84 to 96°]", "Cr1 and Cr2": "6 O at 1.99 to 2.03 Å [CrO₆ octahedron, angles 85 to 93°]", "V1": "6 O at 1.98 to 2.10 Å [VO₆ octahedron, angles 85 to 93°]", "V2, V3, V4 and V5": "6 O at 2.03 to 2.13 Å [VO₆ octahedron, angles 83 to 97°]", "O1, O4, O9 and O12": "2 V at 1.98 to 2.07 Å, 1 Cr at 2.02 to 2.03 Å and 3 Li at 2.02 to 2.16 Å", "O2, O3, O7 and O10": "1 Cr at 1.99 to 2.00 Å, 2 Li at 2.03 to 2.30 Å and 3 V at 2.04 to 2.13 Å", "O5 and O8": "1 Cr at 1.99 to 2.00 Å, 3 Li at 2.01 to 2.13 Å and 2 V at 2.01 to 2.11 Å", "O6 and O11": "1 Cr at 1.99 to 2.01 Å, 3 V at 2.04 to 2.09 Å and 2 Li (1 at 2.01 to 2.08 and 1 at 2.27 to 2.43 Å)"}, "shortest_distances_of_other_pairs_Å": {"Li–Li": 2.81, "Li–Cr": 2.82, "Li–V": 2.84, "V–V": 2.84, "Cr–V": 2.92}, "lowest_mixture_of_other_formulas": [{"formula": "Li2V5O7", "space_group": "P-1", "share_of_atoms": 0.389, "formation_energy_eV_per_atom": -2.353, "structure_is_from": "our own calculations"}, {"formula": "LiCrO2", "space_group": "R-3m", "share_of_atoms": 0.333, "formation_energy_eV_per_atom": -2.41, "structure_is_from": "the Materials Project"}, {"formula": "LiVO2", "space_group": "R-3m", "share_of_atoms": 0.278, "formation_energy_eV_per_atom": -2.481, "structure_is_from": "the Materials Project"}], "energy_above_that_mixture_meV_per_atom": 15}, "notes_on_the_results": {"notes": ["The crystal's relaxation began in space group C2 with 24 atoms in the primitive cell, and didn't keep that symmetry.", "Through its 6 O, Li1 shares edges with 4 Li, 3 Cr and 5 V, and corners with 4 Li (Li–O–Li 176 to 179°) and 2 V. Through their 6 O, Li2 to Li5 each share edges with 4 Li, 2 Cr and 6 V, and corners with 1 Li (Li–O–Li 176 to 179°), 2 Cr and 3 V. Through its 6 O, Cr1 shares edges with 4 Li and 8 V, and corners with 4 Li and 2 V. Through its 6 O, Cr2 shares edges with 7 Li and 5 V, and corners with 4 Li and 2 V. Through its 6 O, V1 shares edges with 7 Li, 3 Cr and 2 V, and corners with 4 Li and 2 V (V–O–V 175°). Through their 6 O, V2 and V5 each share edges with 7 Li, 2 Cr and 3 V, and corners with 1 Li, 2 Cr and 3 V (V–O–V 172 to 176°). Through their 6 O, V3 and V4 each share edges with 4 Li, 3 Cr and 5 V, and corners with 4 Li and 2 V (V–O–V 172 to 176°).", "No other structure of this formula was found to lie lower.", "Occupations of the d shells' natural orbitals, out of 1 for each spin, with U = 1 eV on Cr and 1 eV on V: Cr2, majority 0.99, 0.98 × 2, 0.31, 0.29 and minority 0.24 × 2, 0.11 × 3; Cr1, majority 0.99 × 3, 0.31, 0.30 and minority 0.24, 0.23, 0.12, 0.11 × 2; V1, majority 0.99, 0.96, 0.28, 0.22, 0.19 and minority 0.23, 0.20, 0.11, 0.09, 0.08; V3, majority 0.97, 0.96, 0.67, 0.21, 0.18 and minority 0.17, 0.16, 0.09, 0.08, 0.07. Other sites are left out.", "The electrons with a U may settle in several states, and this is the lowest that a search found in this cell. The orbitals with a U have less symmetry than the starting structure, and the atoms were free to follow."]}, "run_times": {"relaxation_and_ground_state": ["The learned potential PET-OMat, first guess at the structure, which DFT may not use (24 atoms): 8 s on 4 vCPUs (Intel Xeon).", "r²SCAN+U single point, 2 runs (24 atoms, 45 k-points, spin-polarised): 81 s to 3.5 min each on 4 vCPUs (Intel Xeon).", "r²SCAN+U single point, 64 runs: from 14 s (48 atoms, 16 k-points, spin-polarised, light settings) to 3.9 min (48 atoms, 112 k-points, spin-polarised) on 16 vCPUs, summing to 55 min.", "r²SCAN+U search for the lowest filling of the orbitals, 2 runs (24 atoms, spin-polarised, light settings): 9.2 min (18 k-points) and 31 min (12 k-points) on 4 vCPUs (Intel Xeon).", "r²SCAN+U search for the lowest filling of the orbitals (48 atoms, 9 k-points, spin-polarised, light settings): 34 s on 16 vCPUs (Intel Xeon).", "r²SCAN+U relaxation, 11 runs (spin-polarised): from 98 s (24 atoms, 196 k-points, 2 steps) to 8.0 min (24 atoms, 196 k-points, 15 steps) on 16 vCPUs, summing to 42 min.", "r²SCAN+U single point with band energies, 2 runs (48 atoms, 112 k-points, spin-polarised): 2.9 min (bands at 186 k-points) and 5.2 min (bands at 52 k-points) on 16 vCPUs.", "Together these used 31 vCPU-hours."]}}